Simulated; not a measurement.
{"formula": "WFe5Si4", "space_group": "P4/mmm", "property": "relaxed structure and formation energy", "method": {"name": "r²SCAN", "program": "dft", "known_error": "On magnetic metals in our tests, it missed measured formation enthalpies by 0.08 eV per atom and volumes by 2% on average. Its competing phases and elements may have used any of our builds. Put on one zero, their energies agreed within 0.13 meV per atom in nine of ten, but about one magnetic run in fifty ended in another state."}, "notes": ["A learned potential took the relaxation's first steps, and DFT finished it. No distortion of lower symmetry was looked for, except any that an order of spins or orbitals brings, so the crystal may be unstable against one.", "The values with spin–orbit coupling rest on a further run, with no atom moved and the spins started along c. All the others leave it out.", "The hull is built from a list of measured and predicted phases of these elements, in the same method. Most of those were relaxed by a learned potential and then loosely by DFT, which in a few left the potential's cell as it was.", "In our tests the cohesive energies of 22 transition metals missed by 0.4 eV per atom on average, and a compound carries its elements' errors in proportion.", "The states at the Fermi level are averaged over about 0.1 eV.", "A label such as Fe1 counts that element's sites, in the structure's order.", "The formation energy is relative to bcc W, ferromagnetic bcc Fe and diamond Si.", "Our list of phases has no other structure of this formula, so none was compared.", "r²SCAN puts the magnetic metals Cr, Fe and Co too low in energy beside many of their compounds, so one that has been made can seem unstable, most of all where that element is among its competing phases. In our tests, the formation energies of CoSb, Co₂P, Zr₂Co, HfCo₂, FeGe, FeSi and Cr₃Si lay about 0.1 to 0.2 eV per atom above measured ones, but those of Pt's alloys with Cr or Fe (CrPt₃, FePt, FePt₃ and Fe₃Pt) lay about as far below.", "r²SCAN can give a metal moments that are too large, or that the real one lacks, and can choose the wrong order."], "values": {"formation_energy_eV_per_atom": -0.18, "energy_above_hull_meV_per_atom": 79, "cohesive_energy_eV_per_atom": 5.18, "band_gap_eV": 0.0, "states_at_fermi_level_per_eV_per_atom": 0.23, "unenhanced_sommerfeld_coefficient_mJ_per_K2_per_mol_of_atoms": 0.53, "density_g_per_cm3": 8.89, "volume_Å3_per_atom": 10.74, "magnetic_order": "antiferromagnetic", "kind_of_order_is_decided_in_this_method": true, "net_moment_μB_per_formula_unit": 0.0, "formation_energy_with_spin_orbit_eV_per_atom": -0.178, "band_gap_with_spin_orbit_eV": 0.0, "states_at_fermi_level_with_spin_orbit_per_eV_per_atom": 0.23, "dimensions_of_bonding": 3, "is_polar": false, "nearest_neighbours_Å": {"Fe–Si": 2.33, "W–Fe": 2.63}, "neighbours": {"W": "8 Fe at 2.63 Å and 4 W at 2.73 Å", "Fe1": "8 Si at 2.37 Å and 6 Fe (2 at 2.70 and 4 at 2.73 Å)", "Fe2": "4 Si at 2.33 Å, 4 W at 2.63 Å and 5 Fe at 2.73 Å", "Fe3": "8 Si (4 at 2.34 and 4 at 2.40 Å) and 6 Fe (1 at 2.70 and 5 at 2.73 Å)", "Si1": "8 Fe (4 at 2.33 and 4 at 2.40 Å) and 5 Si (4 at 2.73 and 1 at 2.75 Å)", "Si2": "8 Fe (4 at 2.34 and 4 at 2.37 Å) and 6 Si (4 at 2.73, 1 at 2.74 and 1 at 2.75 Å)"}, "shortest_distances_of_other_pairs_Å": {"W–Si": 3.09}, "lowest_mixture_of_other_formulas": [{"formula": "FeSi", "space_group": "P2_13", "share_of_atoms": 0.5, "formation_energy_eV_per_atom": -0.276, "structure_is_from": "the Materials Project"}, {"formula": "WFeSi", "space_group": "Cmcm", "share_of_atoms": 0.3, "formation_energy_eV_per_atom": -0.259, "structure_is_from": "our own calculations"}, {"formula": "Fe3Si", "space_group": "Pm-3n", "share_of_atoms": 0.2, "formation_energy_eV_per_atom": -0.217, "structure_is_from": "our own calculations"}], "energy_above_that_mixture_meV_per_atom": 79}, "structure": {"cell": {"a": 2.728, "c": 14.43}, "sites": [["W", "1a", 0, 0, 0], ["Fe", "1d", 0.5, 0.5, 0.5], ["Fe", "2h", 0.5, 0.5, 0.1236], ["Fe", "2h", 0.5, 0.5, 0.3127], ["Si", "2g", 0, 0, 0.2143], ["Si", "2g", 0, 0, 0.405]], "relaxed_in": "r²SCAN", "before_relaxation": {"source": "a calculated one from the Alexandria database", "space_group": "P4/mmm", "cell": {"a": 2.746, "c": 14.591}, "sites": [["W", "1a", 0, 0, 0], ["Fe", "1d", 0.5, 0.5, 0.5], ["Fe", "2h", 0.5, 0.5, 0.1247], ["Fe", "2h", 0.5, 0.5, 0.3124], ["Si", "2g", 0, 0, 0.2132], ["Si", "2g", 0, 0, 0.4046]]}}, "notes_on_the_results": {"notes": ["The Fe₃Si in the mixture lies 15 meV per atom below a measured form, which is in space group Fm-3m (COD 9015475).", "The relaxed crystal is itself among the listed phases, one from Alexandria.", "Its electrons could fill whole bands, but these overlap the next by at least 1.27 eV."]}, "run_times": {"relaxation_and_ground_state": ["The learned potential PET-OMat, first guess at the structure, which DFT may not use (10 atoms): 8 s on 4 vCPUs (AMD EPYC).", "r²SCAN single point, 19 runs: from 10 s (10 atoms, 392 k-points, light settings) to 37 s (20 atoms, 162 k-points, spin-polarised, light settings) on 4 vCPUs, summing to 6.2 min.", "r²SCAN single point, 9 runs (20 atoms, spin-polarised): from 8 s (196 k-points, light settings) to 40 s (400 k-points) on 16 vCPUs, summing to 2.7 min.", "r²SCAN relaxation, 2 runs (10 atoms, 392 k-points): 19 s (5 steps) and 28 s (6 steps) on 4 vCPUs.", "r²SCAN relaxation, 6 runs: from 10 s (10 atoms, 800 k-points, 4 steps) to 33 s (20 atoms, 243 k-points, spin-polarised, 8 steps) on 16 vCPUs (AMD EPYC), summing to 2.2 min.", "r²SCAN single point with band energies (20 atoms, 400 k-points, bands at 123 k-points, spin-polarised): 74 s on 16 vCPUs (AMD EPYC).", "r²SCAN single point with density of states (20 atoms, 98 k-points, 784-point k-mesh for the density of states, spin-polarised): 25 s on 16 vCPUs (AMD EPYC).", "r²SCAN+SOC single point with density of states (20 atoms, 98 k-points, 784-point k-mesh for the density of states): 81 s on 16 vCPUs (AMD EPYC).", "Together these used 2.6 vCPU-hours."]}}